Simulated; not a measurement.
{"formula": "Ta4AlC3", "space_group": "P6_3/mmc", "property": "the elastic constants, and the bulk, shear and Young's moduli", "method": {"name": "small strains, starting from the crystal as relaxed in vdW-DF2", "program": "VASP 6.6.1", "run_in": "vdW-DF2", "as_run": ["VASP strained the relaxed crystal, in vdW-DF2."], "in_general": "The cell is strained slightly along each independent direction, its atoms are relaxed, and the elastic constants are read from the stresses, in the ground state's own method and magnetic order. The moduli are Hill's means for a dense polycrystal at 0 K. They say how a perfect crystal gives at first, and nothing of when it yields or breaks. Our DFT code, VASP or ABINIT gives the forces and stresses, and our own scripts fit the constants to them. Outside our DFT code they also relax the atoms, and they correct VASP's stress for its cutoff.", "caveats": ["Two forms have this group. This is α, of the Ti₄AlN₃ type, and β is calculated apart."]}, "notes": ["VASP strained the relaxed crystal, in vdW-DF2."], "caution": "Some of these results are doubtful; see the notes after them.", "values": {"bulk_modulus_in_GPa": 210, "shear_modulus_in_GPa": 132, "Young's_modulus_in_GPa": 327}, "structure": {"cell": {"a": 3.194, "c": 24.525}, "sites": [["Ta", "4e", 0, 0, 0.1584], ["Ta", "4f", "1/3", "2/3", 0.0556], ["Al", "2c", "1/3", "2/3", 0.25], ["C", "2a", 0, 0, 0], ["C", "4f", "1/3", "2/3", 0.6084]], "relaxed_in": "vdW-DF2", "starting_structure": "a measured one from the Crystallography Open Database"}, "notes_on_the_results": {"notes": ["Elastic constants in GPa (atoms relaxed under strains of about 2%, x along a and y in the plane of a and b): C₁₁ = 385, C₁₂ = 132, C₁₃ = 133, C₃₃ = 332, C₄₄ = 151.", "A polycrystal, by Hill's mean: bulk modulus 210 GPa, shear modulus 132 GPa, Young's modulus 327 GPa, Poisson's ratio 0.24.", "A strain moves atoms by up to 0.06 Å, so a constant may depend on the strain's size."]}, "run_times": {"this_calculation": ["The learned potential PET-OMat, finite-difference Hessian to precondition DFT's relaxation, 5 runs (16 atoms): 8 to 12 s each on 4 vCPUs (Intel Xeon), summing to 54 s.", "VASP, vdW-DF2 relaxation in a fixed cell for the elastic constants, 5 runs (16 atoms, 972 k-points): from 6.2 min (3 steps) to 32 min (4 steps) on 32 vCPUs, summing to 85 min.", "VASP, vdW-DF2 single point for the elastic constants (16 atoms, 972 k-points): 2.8 min on 32 vCPUs (Intel Xeon).", "Together these used 47 vCPU-hours."]}}